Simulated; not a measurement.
{"formula": "Ca2Rh5InP2", "space_group": "P4/mbm", "property": "relaxed structure and formation energy", "method": {"name": "r²SCAN", "program": "dft", "known_error": "On compounds other than oxides and halides in our tests, it missed measured formation enthalpies by 0.06 eV per atom and volumes by 1.6% on average. Its competing phases and elements may have used any of our builds. Put on one zero, their energies agreed within 0.13 meV per atom in nine of ten, but about one magnetic run in fifty ended in another state."}, "notes": ["A learned potential took the relaxation's first steps, and DFT finished it. No distortion of lower symmetry was looked for, except any that an order of spins or orbitals brings, so the crystal may be unstable against one.", "The hull is built from a list of measured and predicted phases of these elements, in the same method. Most of those were relaxed by a learned potential and then loosely by DFT, which in a few left the potential's cell as it was.", "In our tests the cohesive energies of 22 transition metals missed by 0.4 eV per atom on average, and a compound carries its elements' errors in proportion.", "The states at the Fermi level are averaged over about 0.1 eV.", "A label such as Rh1 counts that element's sites, in the structure's order.", "Our list of phases has no other structure of this formula, so none was compared."], "structure": {"cell": {"a": 9.809, "c": 3.399}, "sites": [["Ca", "4g", 0.1742, 0.6742, 0], ["Rh", "2c", 0, 0.5, 0.5], ["Rh", "8j", 0.0707, 0.2222, 0.5], ["In", "2a", 0, 0, 0], ["P", "4g", 0.3757, 0.8757, 0]], "relaxed_in": "r²SCAN", "before_relaxation": {"source": "a calculated one from the Alexandria database", "space_group": "P4/mbm", "cell": {"a": 9.875, "c": 3.425}, "sites": [["Ca", "4g", 0.1743, 0.6743, 0], ["Rh", "2c", 0, 0.5, 0.5], ["Rh", "8j", 0.0707, 0.2214, 0.5], ["In", "2a", 0, 0, 0], ["P", "4g", 0.3761, 0.8761, 0]]}}, "values": {"formation_energy_eV_per_atom": -0.88, "energy_above_hull_meV_per_atom": 0, "cohesive_energy_eV_per_atom": 4.93, "band_gap_eV": 0.0, "states_at_fermi_level_per_eV_per_atom": 0.25, "unenhanced_sommerfeld_coefficient_mJ_per_K2_per_mol_of_atoms": 0.59, "density_g_per_cm3": 7.84, "volume_Å3_per_atom": 16.35, "magnetic_order": "none", "dimensions_of_bonding": 3, "is_polar": false, "nearest_neighbours_Å": {"Rh–P": 2.33, "Ca–P": 2.8, "Rh–In": 2.85}, "neighbours": {"Ca": "3 P (1 at 2.80 and 2 at 2.97 Å) and 2 Rh at 2.95 Å [CaP₃, flat, with angles of 71 and 144°]", "Rh1": "4 P at 2.42 Å, 4 Rh at 2.81 Å and 4 Ca at 2.95 Å", "Rh2": "2 P at 2.33 Å (94° apart), 2 Rh at 2.81 and 2.87 Å and 2 In at 2.85 Å", "In": "8 Rh at 2.85 Å [cube]", "P": "6 Rh (4 at 2.33 and 2 at 2.42 Å) and 3 Ca (1 at 2.80 and 2 at 2.97 Å)"}, "shortest_distances_of_other_pairs_Å": {"Ca–Ca": 3.4, "In–In": 3.4, "Ca–In": 3.62}, "lowest_mixture_of_other_formulas": [{"formula": "Ca5Rh19P12", "space_group": "P-62m", "share_of_atoms": 0.377, "formation_energy_eV_per_atom": -1.03, "structure_is_from": "the Materials Project"}, {"formula": "CaRh6In5", "space_group": "Cmmm", "share_of_atoms": 0.24, "formation_energy_eV_per_atom": -0.546, "structure_is_from": "Alexandria"}, {"formula": "CaRhP", "space_group": "P2_13", "share_of_atoms": 0.223, "formation_energy_eV_per_atom": -1.158, "structure_is_from": "OQMD"}, {"formula": "CaRh2", "space_group": "P6_3/mmc", "share_of_atoms": 0.16, "formation_energy_eV_per_atom": -0.448, "structure_is_by_analogy": true}], "energy_above_that_mixture_meV_per_atom": -30}, "notes_on_the_results": {"notes": ["Through its 3 P, Ca shares edges with 1 Ca and 2 Rh, and corners with 4 Ca (Ca–P–Ca 126°) and 14 Rh. Through its 4 P, Rh1 shares edges with 4 Ca and 6 Rh, and corners with 4 Ca and 8 Rh (Rh–P–Rh 136°). Through its 2 P, Rh2 shares edges with 2 Rh, and corners with 6 Ca and 6 Rh (Rh–P–Rh 94 to 145°). That count leaves out In.", "The formation energy is relative to fcc Ca, fcc Rh, tetragonal In and black P (measured enthalpies usually start from red P or else from white P, which lies higher).", "The relaxed crystal is itself among the listed phases, one from Alexandria.", "No lower state came from starting with parallel spins.", "Its electrons could fill whole bands, but these overlap the next by at least 1.31 eV."]}, "run_times": {"relaxation_and_ground_state": ["The learned potential PET-MAD, first guess at the structure, which DFT may not use (20 atoms): 15 s on 4 vCPUs (Intel Xeon).", "r²SCAN single point, 2 runs (20 atoms): 29 s (108 k-points, light settings) and 94 s (32 k-points, spin-polarised) on 4 vCPUs (Intel Xeon).", "r²SCAN single point, 3 runs (20 atoms): from 10 s (288 k-points) to 23 s (108 k-points, spin-polarised, light settings) on 16 vCPUs, summing to 52 s.", "r²SCAN relaxation (20 atoms, 112 k-points, 5 steps): 19 s on 16 vCPUs (Intel Xeon).", "r²SCAN single point with band energies (20 atoms, 144 k-points, bands at 84 k-points): 27 s on 16 vCPUs (Intel Xeon).", "Together these used 35 vCPU-minutes."]}}